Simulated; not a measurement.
{"formula": "ScZnGa", "space_group": "Imm2", "property": "magnetic ground state among collinear orders", "method": {"name": "r²SCAN", "program": "dft", "known_error": "On metals with no moment on V to Ni or in an f shell in our tests, it told rightly whether a magnet has a net moment or is an antiferromagnet in 4 of 7, gave moments to 7 of 18 that have no magnetic order, and made weak magnets' moments several times too large. Its competing phases and elements may have used any of our builds. Put on one zero, their energies agreed within 0.13 meV per atom in nine of ten, but about one magnetic run in fifty ended in another state."}, "notes": ["The moments are spins alone, and a site's is that within a sphere whose radius is about 0.4 of its atom's shortest bond.", "A label such as Sc1 counts that element's sites, in the structure's order.", "The polarisation is averaged over about 0.1 eV."], "caution": "Some of these results are doubtful; see the notes after them.", "structure": {"cell": {"a": 4.269, "b": 6.553, "c": 7.424}, "sites": [["Sc", "2a", 0, 0, 0], ["Sc", "2b", 0, 0.5, 0.0039], ["Zn", "4d", 0, 0.2209, 0.3338], ["Ga", "4d", 0, 0.234, 0.6693]], "relaxed_in": "r²SCAN", "starting_structure": "a calculated one from the Open Quantum Materials Database"}, "values": {"magnetic_order": "ferromagnetic", "kind_of_order_is_decided_in_this_method": false, "net_moment_μB_per_formula_unit": 0.16, "magnetisation_T": 0.035, "site_moments_μB": {"Sc1": 0.1, "Sc2": 0.08}, "spin_polarisation_at_fermi_level_percent": 14, "list_of_orders": [{"order": "parallel spins", "energy_meV_per_magnetic_atom": 0}, {"order": "no moments", "energy_meV_per_magnetic_atom": 4.0}]}, "ground_state": {"method": "r²SCAN", "program": "dft", "energy_above_hull_meV_per_atom": 43}, "notes_on_the_results": {"notes": ["By their coarse meshes of k-points, the list's energies can be several meV off.", "The crystal lies 43 meV per atom above another structure of this formula, one from our own calculations in space group P6_3mc.", "The magnetic order is undecided, since the lowest states are too close to rank with confidence. The values are for one of them. DFT often gives a metal weak moments that the real one lacks, so this one's may not be real.", "This is the lowest state found from seven collinear starts. The list's distances and energies, per Sc, are from rougher runs with fewer k-points, on the structure relaxed from parallel spins. With the full k-points, and relaxed only where that promised a gain, the best other state lies 2.8 meV per Sc higher."]}}